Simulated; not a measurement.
{"formula": "NaU3O8", "space_group": "P-62m", "property": "effective masses", "method": {"name": "r²SCAN+U without spin–orbit coupling or phonons, as the bare bands' conductivity masses, averaged over each edge's carriers at 300 K", "program": "The DFT code and BoltzTraP2 26.3.1"}, "notes": ["A carrier's mass is the harmonic mean over directions.", "The distance to the next band is the least at one k-point, among the states within 0.1 eV of the edge.", "The masses are averaged over magnetic domains.", "The moments are held in their order, which a real crystal may have lost at 300 K. Another order, even of nearly the same energy, can halve or double a heavy mass.", "Values are capped at 50 mₑ. A heavier mass is only rough, and the interpolation's noise can make it far too light.", "These masses can depend strongly on the U, and with the same U two codes differed by a quarter in one of our tests. Real carriers in such a crystal may hop as small polarons, which are left out.", "In reality an actinide's 5f bands are much changed by spin–orbit coupling and by correlation, which are left out, so the figures for any edge that is made of them are only a rough guide.", "The remaining notes are on the crystal's structure and ground state.", "The ground state's moments on uranium are the spins alone, without the orbital moments that spin–orbit coupling brings. The real moments on uranium, and their order, may be quite different, or they may vanish.", "In our tests on UO₂, CeO₂ and CeF₃, the gap in r²SCAN+U was about 1 to 3 eV too narrow (against the measured gaps in Chen and Kaltsoyannis, J. Phys. Chem. C 126, 11426, 2022; Lukens et al., Chemical Science, 2023; and Itoh et al., Journal of Luminescence, 2009).", "With spin–orbit coupling a gap in r²SCAN+U is usually too narrow, so it needn't be nearer the real one than the gap without.", "r²SCAN+U can choose the wrong magnetic order, or give one to a crystal that really has none."], "caution": "Some of these results are doubtful; see the notes after them.", "structure": {"cell": {"a": 6.904, "c": 4.212}, "sites": [["Na", "1a", 0, 0, 0], ["U", "3g", 0.3596, 0, 0.5], ["O", "2d", "1/3", "2/3", 0.5], ["O", "3f", 0.3439, 0, 0], ["O", "3g", 0.7604, 0, 0.5]], "relaxed_in": "r²SCAN+U (U = 1 eV on uranium)", "starting_structure": "a calculated one from the Materials Project"}, "values": {"electron_mass_mₑ": 4.7, "electron_masses_by_direction_mₑ": {"in the ab plane": 3.2, "along c": "over 50"}, "electron_density_of_states_mass_mₑ": 5.4, "effective_density_of_conduction_states_at_300_K_per_cm3": 3.2e+20, "distance_to_the_next_conduction_band_of_its_spin_eV": 0.06, "hole_mass_mₑ": 11, "hole_masses_by_direction_mₑ": {"in the ab plane": 7.7, "along c": "over 50"}, "hole_density_of_states_mass_mₑ": 12, "effective_density_of_valence_states_at_300_K_per_cm3": 1e+21, "distance_to_the_next_valence_band_of_its_spin_eV": 0.07}, "ground_state": {"method": "r²SCAN+U", "program": "dft", "energy_above_hull_meV_per_atom": 16, "magnetic_order": "antiferromagnetic"}, "notes_on_the_results": {"notes": ["Electrons: 3.19 mₑ in the ab plane and 58 along c, with a harmonic mean of 4.66. Their density-of-states mass, with all bands and valleys, is 5.44 mₑ. At the edge's own wavevector, the next band of its spin lies 0.08 eV higher. Among the states within 0.1 eV of the edge, that vertical distance falls to about 0.06 eV.", "Holes: 7.71 mₑ in the ab plane and 190 along c, with a harmonic mean of 11.3. Their density-of-states mass, with all bands and valleys, is 11.7 mₑ. At the edge's own wavevector, the next band of its spin lies 0.16 eV lower. Among the states within 0.1 eV of the edge, that vertical distance falls to about 0.07 eV.", "The gap of these bands, 1.87 eV, is well under HSE06's, 3.24, so their edges may be other states than the real ones, or have other shapes.", "The magnetic cell is twice as large as the crystal's primitive cell. That folds the bands, so the next band can be the same one, brought from another wavevector.", "The remaining notes are on the crystal's structure and ground state.", "Another structure of this formula, one built by analogy in space group Cmmm, lies 12 meV per atom below the crystal."], "on_the_method": {"known_error": "We have no test on magnets or on bands as narrow as its electrons' and holes', whose masses depend strongly on the functional and the U, and whose real carriers often hop as small polarons."}}, "run_times": {"this_property": ["r²SCAN+U single point with band energies, 4 runs (24 atoms, 180 k-points, spin-polarised): from 2.3 min (bands at 39 k-points) to 7.5 min (bands at 320 k-points) on 16 vCPUs (Intel Xeon), summing to 21 min.", "BoltzTraP2, band interpolation and Boltzmann transport (24 atoms, 22 bands, 171 irreducible k-points): 5 s on 4 vCPUs (AMD EPYC).", "Together these used 5.6 vCPU-hours."]}}